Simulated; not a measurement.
{"formula": "Co3Ni4", "space_group": "I4/mmm", "property": "phonon spectrum", "method": {"name": "harmonic phonons by finite displacements in r²SCAN", "program": "The DFT code for the forces and phonopy 4.13 for the interpolation, with our own scripts for the force constants and sums", "known_error": "In our tests on crystals that r²SCAN makes magnetic metals, the highest optical frequency at Γ, without any longitudinal shift, was typically 4% from the measured one and at worst 19% (12 crystals), but it gave a stable ferromagnet (hcp Co) a large imaginary mode in two programs."}, "notes": ["The force constants are from frozen waves at 10 distinct wavevectors, on a superlattice that is at least 6 Å across. One 10.5 Å across wasn't run, since it might have passed our limits on one calculation's memory, time or number of runs.", "The electrons are smeared by 0.15 eV, which weakens any anomaly that comes from the Fermi surface.", "On a superlattice under 10 Å across the displacements may be off by 5% or more, since it has few of the long waves on which they rest.", "The sums over the modes are given whether or not the crystal survives to each temperature, and leave out anharmonicity, thermal expansion, the electrons' part and the spins' part.", "The k-points can move a metal's low modes far: in our tests a denser mesh raised one by half in one metal, and made a large imaginary one real in another.", "An instability that the Fermi surface causes between the calculated wavevectors could be missed, as could a weak one to a uniform strain.", "The Debye temperature is that of a Debye spectrum with the same mean frequency, and can lie far from the usual one, which rests on the sound waves.", "The dispersion's lines are in the reciprocal axes of the conventional cell, and run from Γ up to the wave that doubles the primitive cell. A point with * is interpolated, which is least sure for the lowest branches, and can make a real mode imaginary. On a superlattice under 10 Å across, a low mode with * can be off by half or more, as one was in our test of HfVGe.", "Wavevectors q are in the reciprocal axes of the conventional cell.", "The remaining notes are on the crystal's structure and ground state.", "r²SCAN puts the magnetic metals Cr, Fe and Co too low in energy beside many of their compounds, so one that has been made can seem unstable, most of all where that element is among its competing phases.", "r²SCAN can give a metal moments that are too large, or that the real one lacks, and can choose the wrong order."], "structure": {"cell": {"a": 2.459, "c": 24.513}, "sites": [["Co", "2a", 0, 0, 0], ["Co", "4e", 0, 0, 0.2855], ["Ni", "4e", 0, 0, 0.1434], ["Ni", "4e", 0, 0, 0.4287]], "relaxed_in": "r²SCAN", "starting_structure": "a calculated one from the Alexandria database"}, "values": {"has_imaginary_modes": false, "highest_frequency_cm-1": 293, "optical_frequencies_at_gamma_cm-1": [101, 101, 104, 104, 149, 153, 169, 169, 176, 176, 201, 201, 206, 206, 250, 257, 282, 292], "frequencies_at_zone_boundary_cm-1": {"q = (0, 0, 1)": [53, 53, 54, 54, 78, 79, 140, 140, 146, 146, 187, 187, 197, 197, 208, 208, 209, 213, 275, 279, 291], "q = (1/2, 0, 1/2)": [141, 142, 142, 147, 149, 150, 151, 152, 158, 159, 177, 191, 210, 213, 257, 258, 265, 279, 287, 288, 293], "q = (1/2, 1/2, 0)": [192, 196, 197, 200, 200, 204, 215, 217, 219, 220, 223, 225, 234, 257, 257, 259, 261, 279, 279, 281, 282]}, "dispersion_cm-1": {"(ζ, 0, 0)": {"ζ = 0": [0, 0, 0, 101, 101, 104, 104, 149, 153, 169, 169, 176, 176, 201, 201, 206, 206, 250, 257, 282, 292], "ζ = 1/4*": [108, 120, 124, 130, 131, 135, 166, 170, 175, 180, 186, 193, 197, 225, 226, 235, 236, 265, 269, 270, 279], "ζ = 1/2": [142, 142, 143, 147, 147, 150, 150, 152, 159, 161, 173, 198, 202, 217, 255, 262, 263, 279, 287, 289, 293], "ζ = 3/4*": [115, 116, 119, 119, 145, 151, 151, 155, 182, 186, 196, 198, 199, 208, 210, 244, 251, 256, 268, 271, 280], "ζ = 1": [53, 53, 54, 54, 78, 79, 140, 140, 146, 146, 187, 187, 197, 197, 208, 208, 209, 213, 275, 279, 291]}, "(ζ, ζ, 0)": {"ζ = 0": [0, 0, 0, 101, 101, 104, 104, 149, 153, 169, 169, 176, 176, 201, 201, 206, 206, 250, 257, 282, 292], "ζ = 1/8*": [90, 94, 110, 115, 137, 138, 139, 170, 172, 189, 193, 195, 196, 212, 213, 216, 222, 256, 257, 273, 283], "ζ = 1/4": [146, 150, 161, 161, 166, 177, 187, 194, 215, 218, 224, 229, 231, 243, 247, 249, 251, 253, 257, 265, 269], "ζ = 3/8*": [183, 184, 187, 190, 195, 204, 205, 209, 214, 221, 229, 232, 247, 252, 252, 264, 265, 268, 272, 273, 276], "ζ = 1/2": [192, 196, 197, 200, 200, 204, 215, 217, 219, 220, 223, 225, 234, 257, 257, 259, 261, 279, 279, 281, 282]}, "(0, 0, ζ)": {"ζ = 0": [0, 0, 0, 101, 101, 104, 104, 149, 153, 169, 169, 176, 176, 201, 201, 206, 206, 250, 257, 282, 292], "ζ = 1/4*": [14, 14, 20, 91, 91, 114, 114, 134, 165, 165, 168, 179, 179, 201, 201, 207, 207, 244, 262, 282, 292], "ζ = 1/2": [27, 27, 39, 79, 79, 116, 124, 124, 159, 159, 183, 183, 183, 199, 199, 207, 207, 234, 268, 281, 292], "ζ = 3/4*": [41, 41, 59, 67, 67, 97, 133, 133, 152, 152, 186, 186, 197, 198, 198, 207, 207, 223, 272, 280, 291], "ζ = 1": [53, 53, 54, 54, 78, 79, 140, 140, 146, 146, 187, 187, 197, 197, 208, 208, 209, 213, 275, 279, 291]}}, "density_of_states": {"bin_width_cm-1": 20, "percent_of_modes": [0, 0, 0, 1, 1, 2, 4, 11, 12, 15, 13, 9, 10, 16, 5]}, "mean_frequency_cm-1": 207, "mean_frequency_by_element_cm-1": {"Co": 200, "Ni": 212}, "debye_temperature_of_the_mean_frequency_K": 397, "widest_gap_cm-1": 0, "zero_point_energy_meV_per_atom": 38.5, "vibrational_free_energy_meV_per_atom": {"50 K": 38, "100 K": 37, "200 K": 24, "298 K": 1, "600 K": -112, "1000 K": -321}, "vibrational_entropy_J_per_K_mol_atoms": {"50 K": 1.0, "100 K": 6.3, "200 K": 18.2, "298 K": 26.9, "600 K": 43.5, "1000 K": 56.1}, "isochoric_heat_capacity_J_per_K_mol_atoms": {"50 K": 3.3, "100 K": 12.7, "200 K": 20.7, "298 K": 22.9, "600 K": 24.4, "1000 K": 24.7}, "isochoric_specific_heat_at_298_K_J_per_g_K": 0.389, "mean_on_site_force_constant_N_per_m": {"Co": 147, "Ni": 165}, "rms_displacement_along_one_axis_at_298_K_Å": {"Co": 0.064, "Ni": 0.062}, "rms_displacement_along_one_axis_at_0_K_Å": {"Co": 0.039, "Ni": 0.038}, "rms_displacement_by_axis_at_298_K_Å": {"Co": {"c": 0.064, "perpendicular to c": 0.064}, "Ni": {"c": 0.063, "perpendicular to c": 0.062}}}, "ground_state": {"method": "r²SCAN", "program": "dft", "energy_above_hull_meV_per_atom": 19, "magnetic_order": "ferromagnetic"}, "notes_on_the_results": {"notes": ["The zone's boundary is listed only where a wave doubles the cell. The softest mode there has 54% of its kinetic energy on Co and 46% on Ni, and moves the atoms mostly perpendicular to c. Co moves furthest.", "The spectrum has no gap wider than 6 cm⁻¹.", "The forces are those of its calculated ferromagnetic order at 0 K."]}, "run_times": {"this_property": ["r²SCAN single point (7 atoms, 1,568 k-points, spin-polarised): 60 s on 4 vCPUs (Intel Xeon).", "r²SCAN single point, 49 runs (spin-polarised): from 45 s (7 atoms, 1,568 k-points) to 24 min (28 atoms, 392 k-points) on 16 vCPUs, summing to 7.5 h.", "phonopy, phonon spectrum and thermal properties from given force constants (7 atoms): 2 s on 4 vCPUs (Intel Xeon).", "phonopy, phonon density of states from given force constants (7 atoms): 2 s on 4 vCPUs (Intel Xeon).", "phonopy, phonon dispersion from given force constants (7 atoms): 1 s on 4 vCPUs (Intel Xeon).", "Together these used 120 vCPU-hours."]}}